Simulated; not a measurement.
{"formula": "Y3Sc4S8", "space_group": "C2/m", "property": "plasma frequency and Fermi velocity", "method": {"name": "r²SCAN", "program": "The DFT code and BoltzTraP2 26.3.1", "known_error": "In our tests on 28 metals, its plasma frequencies missed the measured ones by 13% in the median and were mostly too high, most of all in the magnets Fe and FeSn, at 1.7 and 2.6 times the measured."}, "notes": ["The sums over the Fermi surface are at 300 K, without spin–orbit coupling. The plasma frequency is Drude's, unscreened. All electrons are taken to have one mean free path λ, which isn't calculated. Correlations that make electrons heavier are left out."], "caution": "Some of these results are doubtful; see the notes after them.", "structure": {"cell": {"a": 10.711, "b": 10.709, "c": 7.536, "beta": 134.67}, "sites": [["Y", "2a", 0, 0, 0], ["Y", "4f", 0.25, 0.25, 0.5], ["Sc", "2b", 0, 0.5, 0], ["Sc", "2d", 0, 0.5, 0.5], ["Sc", "4e", 0.25, 0.25, 0], ["S", "4g", 0, 0.2552, 0], ["S", "4h", 0, 0.2547, 0.5], ["S", "4i", 0.2596, 0, 0.0086], ["S", "4i", 0.2601, 0, 0.5105]], "relaxed_in": "r²SCAN", "starting_structure": "a calculated one from the Alexandria database"}, "values": {"plasma_frequency_eV": 4.14, "rms_fermi_velocity_1e5_m_per_s": 5.81, "resistivity_times_mean_free_path_1e-16_ohm_m2": 18.0, "lowest_plasma_frequency_eV": 4.1, "highest_plasma_frequency_eV": 4.17, "resistivity_times_mean_free_path_along_best_axis_1e-16_ohm_m2": 17.6, "resistivity_times_mean_free_path_along_worst_axis_1e-16_ohm_m2": 18.3}, "ground_state": {"method": "r²SCAN", "program": "dft", "energy_above_hull_meV_per_atom": 25, "magnetic_order": "none"}, "notes_on_the_results": {"notes": ["The plasma frequency is 4.17 eV at 14° from c, 4.15 along b and 4.10 at 14° from the normal to the bc plane, with a root mean square of 4.14. On their own k-mesh, these sums have 0.40 states per eV and atom at the Fermi level.", "The resistivity times λ is 17.6 × 10⁻¹⁶ Ω m² at 13° from a, 18.1 along b and 18.3 at 13° from the normal to the ab plane, with a harmonic mean of 18.0.", "These figures aren't quite converged: between the two densest k-meshes that were used, the lowest, the middle and the highest plasma frequency differ by 0.13, 0.13 and 0.13 eV, and their root mean square by 3%.", "A check of the slopes at some points suggests that the interpolation makes the plasma frequency about 6% too low."]}, "run_times": {"this_property": ["r²SCAN single point with band energies, 19 runs (15 atoms, 144 k-points): from 14 s (bands at 68 k-points) to 93 s (bands at 1,489 k-points) on 16 vCPUs (AMD EPYC), summing to 16 min.", "BoltzTraP2, band interpolation and Boltzmann transport, 4 runs (15 atoms, 6 bands): from 8 s (68 irreducible k-points) to 16 s (1,305 irreducible k-points) on 4 vCPUs (Intel Xeon), summing to 40 s.", "BoltzTraP2, band interpolation and Boltzmann transport, 2 runs (15 atoms, 6 bands): 30 s (3,757 irreducible k-points) and 4.7 min (10,422 irreducible k-points) on 32 vCPUs.", "Together these used 7.0 vCPU-hours."]}}